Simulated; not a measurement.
{"material": "amorphous Ga₂Hf₂O₇ on InGaAs₂", "family": "amorphous insulators on silicon, germanium and other cubic channels", "design": {"channel": "InGaAs2", "host": "Ga", "guest": "Hf", "share": 0.5, "nitrogen": 0}, "what": "one cell of amorphous Ga₂Hf₂O₇", "formula": "Ga20Hf20O70", "method": "Quenched from the melt with the learned potential PET-MAD, which also gave the vibrations, and relaxed with its cell in r²SCAN (our DFT code). The gap with vibrations is from one snapshot, so its difference from the gap at rest is noisy. A gap is at Γ. It passes over one filled level for every 20 anions, and up to as many empty ones that are spread over fewer than ten atoms. The optical permittivity is from r²SCAN in VASP.", "check_against_measurements": {"summary": "This method failed its check, against internal photoemission from one group on 12 channels and photoemission from seven groups on silicon. Between channels, a change in the insulator's conduction edge over the channel's valence edge was 0.68 eV off (root mean square), where 0.5 was allowed and predicting no change gives 0.70. A change of insulator was 0.69 eV off for electrons, against 0.64, and 0.87 for holes, against 0.92. Without silica, both were about twice as far off as predicting no change. Against internal photoemission, the conduction edges of insulators other than silica lay 0.5 eV too low on silicon, on average, and 0.5 eV too high on germanium. Barriers for holes were 0.7 eV too high on average, and Al₂O₃'s and HfO₂'s on silicon 0.9 to 2.3 eV too high. Nine of the alloy channels weren't compared, SiGe among them. The channel's gap, which the barrier for electrons subtracts, is unchecked, as are the density, the permittivity and the bonds.", "properties": {}}, "caveats": ["By our own rule, a cell is partly crystallised if its cations' strongest Bragg peak is over half a perfect crystal's. Glassy ones have 0.15 to 0.4 of it, and some lie between.", "The hybrid's gaps of these glasses can miss those of real films by about 2 eV either way. Silica's is 9.9 eV against a measured 8.9 (Afanas'ev and Stesmans, 2000)."], "quench_ps": 14.4, "partly_crystallised": false, "density_g_cm3": 7.409, "optical_permittivity_zz": 3.861, "gap_ev": {"r2scan": 3.771, "hse06": 4.875, "dielectric_dependent_pbe0": 5.707, "dielectric_dependent_pbe0_with_vibrations": 5.533}, "cations": {"Ga": {"anions_around": 4.55, "median_bond_angstrom": 1.894}, "Hf": {"anions_around": 6.4, "median_bond_angstrom": 2.106}}, "largest_force_left_ev_angstrom": 0.04, "structure_from_learned_potential": {"lattice_angstrom": [[11.133, 0.0, 0.0], [0.0, 11.133, 0.0], [0.0, 0.0, 11.133]], "sites_fractional": [["O", 0.4809, 0.0842, 0.3339], ["Ga", 0.9417, 0.959, 0.6049], ["O", 0.5215, 0.7701, 0.6738], ["O", 0.8814, 0.9714, 0.1327], ["Ga", 0.1517, 0.5901, 0.2683], ["O", 0.2678, 0.4447, 0.5601], ["Ga", 0.312, 0.7131, 0.4639], ["O", 0.6333, 0.9235, 0.5392], ["O", 0.9221, 0.319, 0.8117], ["Hf", 0.0968, 0.8935, 0.3482], ["O", 0.4176, 0.0378, 0.5934], ["Hf", 0.6197, 0.6527, 0.7785], ["O", 0.2174, 0.012, 0.9859], ["Hf", 0.5922, 0.7351, 0.499], ["O", 0.7336, 0.7525, 0.3859], ["O", 0.7187, 0.6492, 0.6118], ["O", 0.7366, 0.823, 0.8098], ["Hf", 0.528, 0.9531, 0.6924], ["Ga", 0.172, 0.1611, 0.3405], ["O", 0.9147, 0.7026, 0.9011], ["O", 0.5314, 0.4055, 0.9972], ["Ga", 0.7212, 0.0534, 0.4899], ["Ga", 0.3858, 0.9927, 0.4404], ["O", 0.7763, 0.5355, 0.8136], ["Hf", 0.0469, 0.0471, 0.0716], ["O", 0.4264, 0.8301, 0.4421], ["O", 0.2336, 0.9544, 0.7386], ["O", 0.4571, 0.3231, 0.6965], ["Ga", 0.596, 0.2475, 0.6517], ["Hf", 0.8743, 0.6722, 0.4726], ["O", 0.4819, 0.5366, 0.7474], ["O", 0.3785, 0.8, 0.08], ["Hf", 0.4915, 0.5055, 0.3151], ["O", 0.9473, 0.7811, 0.3315], ["O", 0.3085, 0.2042, 0.4535], ["Hf", 0.7958, 0.8564, 0.2483], ["O", 0.7643, 0.0316, 0.3284], ["Hf", 0.1016, 0.3407, 0.0761], ["O", 0.8587, 0.301, 0.3455], ["Hf", 0.6024, 0.0607, 0.2011], ["O", 0.173, 0.6574, 0.1062], ["Ga", 0.8649, 0.2092, 0.9244], ["Hf", 0.2655, 0.1006, 0.8371], ["O", 0.5121, 0.3853, 0.4724], ["O", 0.8619, 0.4785, 0.4871], ["O", 0.6097, 0.883, 0.2383], ["O", 0.5217, 0.6331, 0.1823], ["Hf", 0.2025, 0.8287, 0.0262], ["Hf", 0.8563, 0.8745, 0.956], ["O", 0.2009, 0.2, 0.1791], ["O", 0.9765, 0.8813, 0.7534], ["O", 0.4912, 0.1733, 0.1005], ["O", 0.633, 0.3914, 0.2619], ["Ga", 0.871, 0.1588, 0.2533], ["O", 0.6442, 0.5566, 0.4129], ["O", 0.1773, 0.7277, 0.8639], ["O", 0.9548, 0.2211, 0.0926], ["O", 0.3174, 0.5586, 0.2648], ["O", 0.7249, 0.189, 0.1716], ["O", 0.0832, 0.9005, 0.5365], ["O", 0.031, 0.8793, 0.9874], ["O", 0.2165, 0.685, 0.6004], ["O", 0.4395, 0.6057, 0.482], ["Ga", 0.4608, 0.2391, 0.4024], ["O", 0.3933, 0.2218, 0.8923], ["O", 0.0416, 0.4822, 0.9662], ["Ga", 0.8802, 0.5523, 0.9529], ["Hf", 0.1418, 0.8183, 0.7073], ["Ga", 0.9944, 0.3978, 0.3794], ["O", 0.618, 0.1117, 0.7449], ["O", 0.0453, 0.4102, 0.6463], ["O", 0.1867, 0.2111, 0.7026], ["O", 0.1231, 0.2171, 0.9276], ["O", 0.76, 0.7782, 0.0885], ["O", 0.2774, 0.3727, 0.0429], ["Ga", 0.1822, 0.5713, 0.9241], ["Hf", 0.7093, 0.3863, 0.4321], ["Ga", 0.3564, 0.2642, 0.1379], ["Hf", 0.547, 0.1232, 0.924], ["O", 0.3467, 0.5727, 0.962], ["O", 0.0953, 0.2782, 0.4373], ["O", 0.7023, 0.2335, 0.9412], ["O", 0.6043, 0.9802, 0.0288], ["O", 0.6271, 0.1975, 0.4868], ["O", 0.1943, 0.7407, 0.3514], ["O", 0.4372, 0.9992, 0.8474], ["O", 0.86, 0.8185, 0.5707], ["O", 0.8063, 0.4607, 0.0615], ["Ga", 0.1274, 0.5422, 0.5821], ["Ga", 0.3589, 0.6294, 0.1156], ["Ga", 0.2131, 0.2871, 0.5593], ["Hf", 0.5645, 0.7889, 0.0825], ["O", 0.0211, 0.0795, 0.2868], ["O", 0.5751, 0.6916, 0.9395], ["O", 0.9106, 0.055, 0.921], ["O", 0.8573, 0.0886, 0.5719], ["O", 0.1365, 0.911, 0.1742], ["O", 0.7193, 0.3583, 0.6245], ["Ga", 0.4301, 0.4661, 0.6012], ["Ga", 0.0975, 0.3259, 0.7923], ["O", 0.0599, 0.5584, 0.4228], ["O", 0.2205, 0.4445, 0.8141], ["Ga", 0.8661, 0.7464, 0.731], ["Hf", 0.8642, 0.4484, 0.6817], ["Hf", 0.6732, 0.353, 0.0878], ["Hf", 0.401, 0.413, 0.8762], ["O", 0.2366, 0.0068, 0.3742], ["O", 0.0688, 0.4415, 0.2283], ["O", 0.4111, 0.3373, 0.2733], ["O", 0.9612, 0.6246, 0.6495]]}, "structure_after_r2scan": {"lattice_angstrom": [[10.997, 0.156, 0.089], [0.156, 11.023, 0.278], [0.089, 0.278, 11.258]], "sites_fractional": [["O", 0.4885, 0.0783, 0.3542], ["Ga", 0.9426, 0.9539, 0.5843], ["O", 0.5401, 0.7658, 0.6842], ["O", 0.8744, 0.9751, 0.128], ["Ga", 0.1532, 0.5995, 0.2709], ["O", 0.2707, 0.4398, 0.5588], ["Ga", 0.3167, 0.7264, 0.4679], ["O", 0.6333, 0.9275, 0.5393], ["O", 0.9024, 0.3063, 0.7804], ["Hf", 0.1095, 0.9028, 0.3231], ["O", 0.4461, 0.0548, 0.631], ["Hf", 0.6082, 0.6224, 0.7865], ["O", 0.2034, 0.0048, 0.9178], ["Hf", 0.6055, 0.7308, 0.5046], ["O", 0.7593, 0.7492, 0.3968], ["O", 0.7141, 0.6259, 0.6294], ["O", 0.7393, 0.8789, 0.802], ["Hf", 0.5835, 0.9364, 0.7134], ["Ga", 0.164, 0.1552, 0.3602], ["O", 0.8823, 0.7091, 0.8942], ["O", 0.5214, 0.396, 0.9984], ["Ga", 0.7225, 0.0554, 0.485], ["Ga", 0.3884, 0.0044, 0.4829], ["O", 0.771, 0.5172, 0.8252], ["Hf", 0.0284, 0.0655, 0.0227], ["O", 0.433, 0.8398, 0.4708], ["O", 0.2482, 0.942, 0.6752], ["O", 0.4581, 0.3199, 0.6976], ["Ga", 0.5975, 0.2465, 0.6461], ["Hf", 0.9181, 0.697, 0.4732], ["O", 0.4632, 0.5306, 0.7512], ["O", 0.3756, 0.8036, 0.062], ["Hf", 0.488, 0.5101, 0.315], ["O", 0.9676, 0.7816, 0.3081], ["O", 0.3176, 0.1934, 0.4714], ["Hf", 0.8012, 0.8499, 0.2456], ["O", 0.766, 0.0217, 0.3302], ["Hf", 0.0897, 0.3396, 0.0937], ["O", 0.8608, 0.3035, 0.3542], ["Hf", 0.5998, 0.0537, 0.2144], ["O", 0.1687, 0.6747, 0.1122], ["Ga", 0.802, 0.1874, 0.8352], ["Hf", 0.3085, 0.0713, 0.7809], ["O", 0.5125, 0.3884, 0.4712], ["O", 0.8676, 0.4988, 0.4773], ["O", 0.6083, 0.8711, 0.2431], ["O", 0.5154, 0.6319, 0.1721], ["Hf", 0.1929, 0.8389, 0.0155], ["Hf", 0.8369, 0.8817, 0.9648], ["O", 0.2009, 0.217, 0.2094], ["O", 0.9861, 0.8911, 0.7368], ["O", 0.4746, 0.1518, 0.108], ["O", 0.6398, 0.4088, 0.2611], ["Ga", 0.8746, 0.1562, 0.2686], ["O", 0.6387, 0.5705, 0.4073], ["O", 0.1725, 0.7309, 0.8597], ["O", 0.9713, 0.2034, 0.1364], ["O", 0.314, 0.5454, 0.2534], ["O", 0.7159, 0.1919, 0.1881], ["O", 0.0581, 0.849, 0.5118], ["O", 0.0148, 0.8772, 0.9818], ["O", 0.2262, 0.6768, 0.6035], ["O", 0.4391, 0.6083, 0.4833], ["Ga", 0.4681, 0.2383, 0.4077], ["O", 0.387, 0.205, 0.8847], ["O", 0.0359, 0.4922, 0.9733], ["Ga", 0.873, 0.5516, 0.9537], ["Hf", 0.1448, 0.8095, 0.6964], ["Ga", 0.9941, 0.4062, 0.3846], ["O", 0.6571, 0.1271, 0.7569], ["O", 0.0413, 0.4132, 0.6493], ["O", 0.1887, 0.206, 0.7092], ["O", 0.0804, 0.2327, 0.9431], ["O", 0.7612, 0.7682, 0.0966], ["O", 0.2683, 0.3558, 0.0388], ["Ga", 0.1753, 0.5689, 0.9147], ["Hf", 0.7141, 0.4003, 0.4285], ["Ga", 0.3527, 0.2639, 0.1516], ["Hf", 0.5435, 0.1211, 0.9391], ["O", 0.3365, 0.5648, 0.9617], ["O", 0.0976, 0.283, 0.4478], ["O", 0.6899, 0.2309, 0.951], ["O", 0.6207, 0.9765, 0.036], ["O", 0.632, 0.2018, 0.4863], ["O", 0.2183, 0.7484, 0.3397], ["O", 0.4676, 0.9838, 0.85], ["O", 0.8381, 0.8213, 0.5807], ["O", 0.8076, 0.4552, 0.068], ["Ga", 0.1338, 0.5399, 0.5886], ["Ga", 0.3502, 0.6308, 0.1067], ["Ga", 0.2148, 0.2855, 0.5644], ["Hf", 0.5634, 0.7882, 0.0814], ["O", 0.0141, 0.0679, 0.3419], ["O", 0.5934, 0.7072, 0.9321], ["O", 0.8874, 0.062, 0.9065], ["O", 0.8563, 0.0903, 0.5682], ["O", 0.1409, 0.9515, 0.1495], ["O", 0.7165, 0.3662, 0.617], ["Ga", 0.4295, 0.4661, 0.6002], ["Ga", 0.0846, 0.3158, 0.7939], ["O", 0.0754, 0.5684, 0.4288], ["O", 0.2097, 0.439, 0.8126], ["Ga", 0.8648, 0.7651, 0.7361], ["Hf", 0.8553, 0.4638, 0.6728], ["Hf", 0.6716, 0.3517, 0.0927], ["Hf", 0.387, 0.3962, 0.8801], ["O", 0.2398, 0.9997, 0.3983], ["O", 0.0599, 0.4561, 0.2342], ["O", 0.4273, 0.3329, 0.2726], ["O", 0.9705, 0.6352, 0.6549]]}, "run_times": ["r²SCAN and HSE06 on the channel's crystal in our DFT code (8 atoms): 279 s on 16 vCPUs (AMD EPYC).", "melt, quench and vibrations of the glass with PET-MAD, 6 runs (110 atoms): 1,076 to 1,685 s each on 4 vCPUs (Intel Xeon).", "r²SCAN relaxation of the glass in our DFT code, 6 runs (110 atoms): 216 to 539 s each on 16 vCPUs (AMD EPYC).", "levels of the glass in our DFT code, once with HSE06 and twice with dielectric-dependent PBE0, 6 runs (110 atoms): 463 to 854 s each on 16 vCPUs (AMD EPYC, Intel Xeon).", "melt and quench of the insulator on the channel with PET-MAD, 10 runs (254 atoms): 666 to 1,337 s each on 16 vCPUs (AMD EPYC, Intel Xeon).", "r²SCAN relaxation of the stack in our DFT code, 10 runs (254 atoms): 360 to 1,750 s each on 16 vCPUs (AMD EPYC, Intel Xeon)."]}